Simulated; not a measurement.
{"formula": "Sc5PTe5", "space_group": "C2/m", "property": "orbital make-up of the electronic states", "method": {"name": "r²SCAN+rVV10, with Löwdin's projections of the states", "program": "our DFT code", "known_error": "In our tests on 61 crystals, our DFT code and VASP agreed within 0.05 eV on a centre and 1 point on a share nine times in ten, but another choice of orbitals often changes a share by 10 to 60% of itself, and typically moves a centre by 0.1 eV, or by 0.3 for an early metal's d and 0.7 for a metal's p."}, "notes": ["Our DFT code projects the states on free atoms' orbitals, made orthogonal by Löwdin's method, and our own script averages over energy, so counts and shares are approximate.", "A shell's centre is the mean energy of the middle 80% of its filled states, over all its element's atoms, and its marks are the means around their 10% and 90% points. Its count includes its share of the bonds, so a formally empty shell has one too.", "Energies are from the Fermi level, and states are counted down to −17 eV. A shell may have gaps between its marks, so its centre is a mean and needn't be a level. Weight in a distant band can pull a mark far out, and the centre too.", "Densities of states are of both spins, and are converged to about 5%, except beside narrow peaks and in dips. Those at the Fermi level are averaged over about 0.1 eV, so beside a steep edge they take in its tail.", "The rest of the states lies in shells that aren't named, such as most elements' outer s, or in no orbital, as between the atoms. Most metals' empty p shells aren't projected on, so their neighbours' counts and shares take in part of that weight.", "The d shell of Sc is wide enough to take in part of the neighbours' states, so its weight in the filled states and at the Fermi level can be too high.", "These states are calculated without spin–orbit coupling, which would split Te 5p."], "structure": {"cell": {"a": 12.814, "b": 5.752, "c": 8.087, "beta": 108.7}, "sites": [["Sc", "2a", 0, 0, 0], ["Sc", "4i", 0.3466, 0, 0.1541], ["Sc", "4i", 0.3499, 0, 0.693], ["P", "2b", 0, 0.5, 0], ["Te", "2d", 0, 0.5, 0.5], ["Te", "4i", 0.1639, 0, 0.8237], ["Te", "4i", 0.1729, 0, 0.3354]], "relaxed_in": "r²SCAN+rVV10", "starting_structure": "a calculated one from the Alexandria database"}, "values": {"filled_shells": {"Sc 3d": {"electrons_per_atom": 1.8, "centre_eV": -2.98, "lower_mark_eV": null, "upper_mark_eV": -0.3}, "P 3p": {"electrons_per_atom": 4.1, "centre_eV": -3.48, "lower_mark_eV": -5.1, "upper_mark_eV": -2.5}, "Te 5s": {"electrons_per_atom": 1.7, "centre_eV": -11.99, "lower_mark_eV": -12.6, "upper_mark_eV": -10.9}, "Te 5p": {"electrons_per_atom": 4.7, "centre_eV": -3.6, "lower_mark_eV": -5.2, "upper_mark_eV": -1.9}}, "states_at_the_fermi_level_per_eV_per_atom": 0.45, "mean_states_per_eV_per_atom_in_ranges_from_the_fermi_level": {"−1.5 to 0 eV": 0.18, "−0.3 to 0 eV": 0.35, "0 to 0.3 eV": 0.49, "0 to 1.5 eV": 0.96}, "shares_at_the_fermi_level_percent": {"Sc 3d": 86, "Te 5p": 7, "P 3p": 1, "the rest": 6}, "states_at_the_fermi_level_per_eV_per_atom_of_its_element": {"Sc 3d": 0.86, "P 3p": 0.04, "Te 5s": 0.002, "Te 5p": 0.068}}, "ground_state": {"method": "r²SCAN+rVV10", "program": "our DFT code", "energy_above_hull_meV_per_atom": 57, "magnetic_order": "none"}, "notes_on_the_results": {"notes": ["Part of Sc 3d lies far down, among the s bands, which pull its lower mark down to −7.6 eV, so that isn't given as a value.", "Within 1.5 eV of the Fermi level the density of states, per eV and atom and averaged over about 0.1 eV, is highest (2.21) at the upper end of that range. Within 1.5 eV of the Fermi level it is lowest (0.014) at −0.90 eV."]}, "run_times": {"this_property": ["Our DFT code, r²SCAN+rVV10 single point with density of states (11 atoms, 245 k-points, 1,521-point k-mesh for the density of states): 50 s on 16 vCPUs (AMD EPYC)."]}}